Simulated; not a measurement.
{"formula": "Y3IrZn3", "space_group": "C2/m", "property": "Mössbauer parameters", "of": {"nucleus": "193Ir"}, "method": {"name": "r²SCAN", "program": "dft", "known_error": "These runs use's own PAW data, which differ from the ground state's."}, "notes": ["Spin–orbit coupling is left out, which can move the gradients at and beside Ir. In our tests it moved some heavy elements' by next to nothing, and Bi's in Bi₂Se₃ by over half."], "structure": {"cell": {"a": 10.677, "b": 3.944, "c": 15.058, "beta": 105.86}, "sites": [["Y", "4i", 0.0246, 0, 0.3845], ["Y", "4i", 0.1175, 0, 0.9218], ["Y", "4i", 0.2393, 0, 0.2406], ["Ir", "4i", 0.2754, 0, 0.6261], ["Zn", "4i", 0.343, 0, 0.4657], ["Zn", "4i", 0.3999, 0, 0.9246], ["Zn", "4i", 0.4779, 0, 0.773]], "relaxed_in": "r²SCAN", "starting_structure": "a calculated one from the Alexandria database"}, "values": {"sites": {"Ir": {"isomer_shift_mm_per_s": 1.66, "quadrupole_splitting_mm_per_s": -3.59, "Vzz_1e21_V_per_m2": -23.3, "asymmetry": 0.03, "Vzz_axis": "towards a neighbouring Zn"}}}, "ground_state": {"method": "r²SCAN", "program": "dft", "energy_above_hull_meV_per_atom": 76, "magnetic_order": "none"}, "notes_on_the_results": {"notes": ["The parameters are for atoms at rest. Velocities are for the γ ray of 73 keV. The splitting has the sign of eQVzz, for the ground level's tabulated quadrupole moment Q of +751 mb (Stone, IAEA, INDC(NDS)-0833, 2021).", "By Löwdin's projections in the DFT code, Ir's d orbitals hold 8.35 electrons, and dxy + dx²−y² − (dxz + dyz)/2 − dz² is +0.04, with z along the axis of Vzz. These counts move charge from anions to cations, so they compare only between sites with like neighbours, and to about 0.03 electron. A positive imbalance makes Vzz more positive, but uneven p orbitals, which aren't counted, often outweigh it.", "The isomer shift is against Ir metal, from the density at the nucleus by a straight line that is fitted to the measured shifts of 7 sites. So few sites make the known error itself unsure, and five of them are complex ions, which we calculated in salts of our own choice."]}, "run_times": {"this_property": ["r²SCAN single point with electric field gradients (14 atoms, 756 k-points): 44 s on 16 vCPUs (Intel Xeon).", "r²SCAN single point with electric field gradients on a coarser k-mesh as a check (14 atoms, 400 k-points): 84 s on 4 vCPUs (Intel Xeon).", "r²SCAN single point (14 atoms, 400 k-points): 39 s on 16 vCPUs (Intel Xeon).", "Together these used 28 vCPU-minutes."]}}